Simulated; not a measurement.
{"formula": "ThRu2Si2", "space_group": "I4/mmm", "property": "relaxed structure and formation energy", "method": {"name": "r²SCAN", "program": "our DFT code", "known_error": "On alloys and other crystals with few anions or none in our tests, it missed measured formation enthalpies by 0.05 eV per atom and volumes by 1.5% on average."}, "notes": ["A learned potential took the relaxation's first steps, and DFT finished it. No distortion of lower symmetry was looked for, except any that an order of spins or orbitals brings, so the crystal may be unstable against one.", "The values with spin–orbit coupling rest on a further run, with no atom moved. All the others leave it out. In our tests on ThN and ThTe, the coupling raised the formation energy by 0.01 eV per atom in our DFT code, but by 0.06 and 0.03 in VASP.", "The hull is built from a list of measured and predicted phases of these elements, in the same method. Most of those were relaxed by a learned potential and then loosely by DFT, which in a few left the potential's cell as it was.", "In our tests the cohesive energies of 22 transition metals missed by 0.4 eV per atom on average, and a compound carries its elements' errors in proportion.", "In our tests the cohesive energies of Th to Cm missed by up to 1 eV per atom.", "The states at the Fermi level are averaged over about 0.1 eV.", "The formation energy is relative to fcc Th, hcp Ru and diamond Si.", "Our list of phases has no other structure of this formula, so none was compared.", "Thorium has no stable isotope, so this crystal is radioactive."], "values": {"formation_energy_eV_per_atom": -0.992, "energy_above_hull_meV_per_atom": 0, "cohesive_energy_eV_per_atom": 6.57, "band_gap_eV": 0.0, "states_at_fermi_level_per_eV_per_atom": 0.45, "unenhanced_sommerfeld_coefficient_mJ_per_K2_per_mol_of_atoms": 1.06, "density_g_per_cm3": 9.44, "volume_Å3_per_atom": 17.26, "magnetic_order": "none", "formation_energy_with_spin_orbit_eV_per_atom": -0.997, "band_gap_with_spin_orbit_eV": 0.0, "states_at_fermi_level_with_spin_orbit_per_eV_per_atom": 0.46, "dimensions_of_bonding": 3, "is_polar": false, "nearest_neighbours_Å": {"Ru–Si": 2.39, "Th–Ru": 3.22}, "neighbours": {"Th": "8 Ru at 3.22 Å and 8 Si at 3.25 Å [2 more Si at 3.57 Å]", "Ru": "4 Si at 2.39 Å, 4 Ru at 2.98 Å and 4 Th at 3.22 Å", "Si": "4 Ru at 2.39 Å, 1 Si at 2.60 Å and 4 Th at 3.25 Å [1 more Th at 3.57 Å]"}, "lowest_mixture_of_other_formulas": [{"formula": "ThRu3Si2", "space_group": "P6/mmm", "share_of_atoms": 0.48, "formation_energy_eV_per_atom": -0.771, "structure_is_from": "the Materials Project"}, {"formula": "Th2Ru3Si5", "space_group": "C2/c", "share_of_atoms": 0.4, "formation_energy_eV_per_atom": -0.892, "structure_is_by_analogy": true}, {"formula": "ThRuSi", "space_group": "P4/nmm", "share_of_atoms": 0.12, "formation_energy_eV_per_atom": -0.86, "structure_is_by_analogy": true}], "energy_above_that_mixture_meV_per_atom": -162}, "structure": {"cell": {"a": 4.209, "c": 9.744}, "sites": [["Th", "2a", 0, 0, 0], ["Ru", "4d", 0, 0.5, 0.25], ["Si", "4e", 0, 0, 0.3664]], "relaxed_in": "r²SCAN", "before_relaxation": {"source": "a calculated one from the Materials Project", "space_group": "I4/mmm", "cell": {"a": 4.213, "c": 9.733}, "sites": [["Th", "2a", 0, 0, 0], ["Ru", "4d", 0, 0.5, 0.25], ["Si", "4e", 0, 0, 0.3666]]}}, "measured": ["Measured at an unlisted temperature: a = 4.193 Å and c = 9.746 Å (Hiebl et al., Journal of Magnetism and Magnetic Materials 37, 287, 1983; COD 1538175). The relaxed volume is 0.7% larger. Only the cell is compared, since that entry's coordinates are uncertain."], "notes_on_the_results": {"notes": ["The relaxed crystal is itself among the listed phases, one from the Materials Project, and the Materials Project or the COD lists a sample in its space group.", "No lower state came from starting with parallel or opposed spins."]}, "run_times": {"relaxation_and_ground_state": ["Our DFT code, r²SCAN single point, 11 runs: from 4 s (5 atoms, 400 k-points, light settings) to 35 s (10 atoms, 216 k-points, spin-polarised, light settings) on 4 vCPUs, summing to 2.5 min.", "Our DFT code, r²SCAN single point (10 atoms, 256 k-points, spin-polarised, light settings): 18 s on 16 vCPUs (AMD EPYC).", "Our DFT code, r²SCAN relaxation (5 atoms, 512 k-points, 8 steps): 45 s on 4 vCPUs (AMD EPYC).", "Our DFT code, r²SCAN single point with band energies (5 atoms, 512 k-points, bands at 284 k-points): 17 s on 4 vCPUs (AMD EPYC).", "Our DFT code, r²SCAN single point with density of states (5 atoms, 243 k-points, 1,944-point k-mesh for the density of states): 12 s on 4 vCPUs (AMD EPYC).", "Our DFT code, r²SCAN+SOC single point with density of states (5 atoms, 243 k-points, 1,944-point k-mesh for the density of states): 19 s on 16 vCPUs (Intel Xeon).", "Together these used 25 vCPU-minutes."]}}